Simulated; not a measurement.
{"formula": "C14H16N2NiO6", "space_group": "P2_1/c", "property": "orbital make-up of the electronic states", "method": {"name": "r²SCAN+rVV10, with Löwdin's projections of the states", "program": "our DFT code", "known_error": "In our tests on 61 crystals, our DFT code and VASP agreed within 0.05 eV on a centre and 1 point on a share nine times in ten, but another choice of orbitals often changes a share by 10 to 60% of itself, and typically moves a centre by 0.1 eV, or by 0.3 for an early metal's d and 0.7 for a metal's p."}, "notes": ["Our DFT code projects the states on free atoms' orbitals, made orthogonal by Löwdin's method, and our own script averages over energy, so counts and shares are approximate.", "A shell's centre is the mean energy of the middle 80% of its filled states, over all its element's atoms, and its marks are the means around their 10% and 90% points. Its count includes its share of the bonds, so a formally empty shell has one too.", "Energies are from the valence-band top, and states are counted down to −12 eV. A shell may have gaps between its marks, so its centre is a mean and needn't be a level. Weight in a distant band can pull a mark far out, and the centre too.", "The shares of the highest filled and the lowest empty state are means over any states that are degenerate with them. Those within 0.3 eV can differ, since a flatter band nearby can outweigh that state.", "The rest of the states lies in shells that aren't named, such as most elements' outer s, or in no orbital, as between the atoms. Most metals' empty p shells aren't projected on, so their neighbours' counts and shares take in part of that weight.", "The remaining notes are on the crystal's structure and ground state.", "Without a U, the gap in r²SCAN+rVV10 of a compound with moments on an open d shell can be several times too narrow.", "r²SCAN+rVV10 can choose the wrong magnetic order, or give one to a crystal that really has none."], "caution": "Some of these results are doubtful; see the notes after them.", "values": {"filled_shells": {"N 2p": {"electrons_per_atom": 3.6, "centre_eV": -5.34, "lower_mark_eV": -10.8, "upper_mark_eV": -2.2}, "H 1s": {"electrons_per_atom": 0.6, "centre_eV": -6.65, "lower_mark_eV": -10.1, "upper_mark_eV": -3.8}, "Ni 3d": {"electrons_per_atom": 8.3, "centre_eV": -1.54, "lower_mark_eV": -4.5, "upper_mark_eV": -0.5}, "C 2p": {"electrons_per_atom": 2.7, "centre_eV": -5.78, "lower_mark_eV": -10.0, "upper_mark_eV": -2.1}, "O 2p": {"electrons_per_atom": 4.8, "centre_eV": -4.37, "lower_mark_eV": -8.4, "upper_mark_eV": -1.6}}, "shares_within_0.3_eV_of_the_valence_band_top_percent": {"Ni 3d": 39, "O 2p": 26, "N 2p": 19, "C 2p": 6, "H 1s": 2, "the rest": 8}, "shares_within_0.3_eV_of_the_conduction_band_bottom_percent": {"C 2p": 68, "N 2p": 22, "H 1s": 2, "Ni 3d": 1, "O 2p": 1, "the rest": 5}, "shares_of_the_highest_filled_state_percent": {"Ni 3d": 38, "O 2p": 27, "N 2p": 20, "C 2p": 6, "H 1s": 2, "the rest": 8}, "shares_of_the_lowest_empty_state_percent": {"C 2p": 71, "N 2p": 20, "H 1s": 2, "the rest": 6}, "other_spins_edge_below_the_valence_band_top_eV": 0.5, "other_spins_edge_above_the_conduction_band_bottom_eV": 0.01, "top_and_bottom_have_opposite_spins": false}, "structure": {"cell": {"a": 8.159, "b": 6.999, "c": 12.786, "beta": 115.64}, "sites": [["N", "4e", 0.2784, -0.0028, 0.0755], ["H", "4e", 0.0441, 0.1133, 0.2111], ["H", "4e", 0.0536, 0.7072, 0.8656], ["H", "4e", 0.1986, 0.04, 0.792], ["H", "4e", 0.2281, 0.1179, 0.6028], ["H", "4e", 0.2734, 0.7115, 0.1079], ["H", "4e", 0.3854, 0.0518, 0.5473], ["H", "4e", 0.3536, 0.7291, 0.8645], ["H", "4e", 0.3889, 0.1707, 0.3076], ["Ni", "2a", 0, 0, 0], ["C", "4e", 0.1285, 0.1561, 0.422], ["C", "4e", 0.2859, 0.1589, 0.5429], ["C", "4e", 0.3456, 0.0307, 0.8299], ["C", "4e", 0.3623, 0.6701, 0.6143], ["C", "4e", 0.3792, 0.1527, 0.0825], ["C", "4e", 0.4317, 0.6427, 0.3702], ["C", "4e", 0.451, 0.1911, 0.8381], ["O", "4e", 0.0041, 0.2213, 0.8967], ["O", "4e", 0.0155, 0.1775, 0.1365], ["O", "4e", 0.1293, 0.0274, 0.3531]], "relaxed_in": "r²SCAN+rVV10", "starting_structure": "a measured one from the Crystallography Open Database"}, "ground_state": {"method": "r²SCAN+rVV10", "program": "our DFT code", "energy_above_hull_meV_per_atom": 137, "magnetic_order": "ferromagnetic", "kind_of_order_is_decided_in_this_method": false}, "notes_on_the_results": {"notes": ["What a shell has below the lowest energy that is counted, as in the 2s bands of N, O and F, is left out, so its count can be short. That limit may run through a band here, so the marks and centres of N 2p, H 1s and C 2p may depend on it.", "The remaining notes are on the crystal's structure and ground state.", "Its volume ends 6% smaller than in the measured structure from which it began. The calculation leaves out thermal and zero-point expansion.", "The magnetic order is undecided, since the lowest states are too close to rank with confidence."]}, "run_times": {"this_property": ["Our DFT code, r²SCAN+rVV10 single point with density of states (78 atoms, 48 k-points, 280-point k-mesh for the density of states, spin-polarised): 3.8 min on 16 vCPUs (AMD EPYC)."]}}